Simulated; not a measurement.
{"series": "A molecule breaks one of a surface atom's bonds (the proton's relay: none; the surface: Si₀.₅Ge₀.₅(100)-(2×1), with one F on each dimer atom; the site: 5; the bond: to *Ge (a back bond); the atom's end groups: F; the atom's bonds to the solid: 3)", "what_changes": "the etchant", "about": "These values are gathered from the members' own records, and the series may have further members that aren't given here. A pair of members is compared in the methods that have both. The methods disagree on it if two put it in opposite orders, each by more than any stated margin, and it's otherwise too close to tell if one is within that margin. Signs are counted likewise. A percentage is null where the mean size is within the margin. Agreement between methods doesn't show that they're right.", "quantities": [{"quantity": "the reaction energy, in eV", "methods_and_checks": [{"for": ["F₂"], "about": "Plane-wave PAW DFT on slabs in VASP 6.6.1, with no zero-point terms. A learned potential proposed the structures, r²SCAN+rVV10 converged them, and any other method is a single point on those. Where 17 saddles from the same search were set against experiments, mostly for small molecules on silicon and metals, r²SCAN+rVV10's energy from the gas was off by 0.38 eV on average (70% of their mean size), and too low in 16. Against seven measured activation energies of eliminations from silanes, halodisilanes and germanes in the gas, r²SCAN+rVV10 with zero-point terms was off by 0.18 eV on average (8%), and missed our mark on the changes between like reactions (0.28 eV off, or about 100% of their mean size). On those molecules ωB97M-V (7%) and CCSD(T) (5%) met our marks. The highest step of one atom's removal didn't predict the measured activation energies of eight whole etches of Si and SiO₂, and missed our mark. Three of those, all by halogens or their atoms, had a stage for which no path to a stable product was found, and the other five were off by 0.8 eV on average (about 80%). These checks, and any counts of repeated searches, are from calculations in our DFT code, another code. The quickest 26 of 28 steps that were searched afresh in both codes had the same sort of outcome, though in one a search found only a part of the path. Their r²SCAN+rVV10 barriers and other energies differed by a mean 0.018 eV (under 2%), and by at most 0.05 eV but for two reaction energies (0.13 and 0.28 eV), whose searches probably found different products. The other 2 weren't compared. RPBE has no dispersion term, so can put a state that dispersion binds, as it does a large adsorbed molecule, far too high. The methods' agreement is therefore also counted without it."}, {"for": ["HF"], "about": "Plane-wave PAW DFT on slabs in VASP 6.6.1, with no zero-point terms. A learned potential proposed the structures, r²SCAN+rVV10 converged them, and any other method is a single point on those. Where 17 saddles from the same search were set against experiments, mostly for small molecules on silicon and metals, r²SCAN+rVV10's energy from the gas was off by 0.38 eV on average (70% of their mean size), and too low in 16. Against seven measured activation energies of eliminations from silanes, halodisilanes and germanes in the gas, r²SCAN+rVV10 with zero-point terms was off by 0.18 eV on average (8%), and missed our mark on the changes between like reactions (0.28 eV off, or about 100% of their mean size). On those molecules ωB97M-V (7%) and CCSD(T) (5%) met our marks. The highest step of one atom's removal didn't predict the measured activation energies of eight whole etches of Si and SiO₂, and missed our mark. Three of those, all by halogens or their atoms, had a stage for which no path to a stable product was found, and the other five were off by 0.8 eV on average (about 80%). These checks, and any counts of repeated searches, are from calculations in our DFT code, another code. The quickest 26 of 28 steps that were searched afresh in both codes had the same sort of outcome, though in one a search found only a part of the path. Their r²SCAN+rVV10 barriers and other energies differed by a mean 0.018 eV (under 2%), and by at most 0.05 eV but for two reaction energies (0.13 and 0.28 eV), whose searches probably found different products. The other 2 weren't compared. RPBE has no dispersion term, so can put a state that dispersion binds, as it does a large adsorbed molecule, far too high. The methods' agreement is therefore also counted without it. A value “on a cluster” is a hybrid's on the slab, corrected to the named method on a cluster that is cut from it, and so isn't independent of that hybrid's."}], "members": [{"member": "F₂", "note": "Its own record lists a doubt. A search for the etchant's first reaction there has a record of its own.", "r²SCAN+rVV10": -5.71, "HSE06-D3(BJ)": -5.37, "rev-vdW-DF2": -5.37, "RPBE": -4.72}, {"member": "HF", "note": "Its own record lists a doubt.", "r²SCAN+rVV10": 0.19, "HSE06-D3(BJ)": 0.44, "rev-vdW-DF2": 0.31, "RPBE": 0.7, "ωB97M-V on a cluster": 0.31}], "agreement": {"margin": 0.03, "all methods but RPBE and ωB97M-V on a cluster": {"on_each_member's_sign": {"agree": 2, "disagree": 0}, "on_each_pair's_order": {"agree": 1, "disagree": 0}}, "all methods": {"on_each_member's_sign": {"agree": 2, "disagree": 0}, "on_each_pair's_order": {"agree": 1, "disagree": 0}}, "HSE06-D3(BJ) against r²SCAN+rVV10": {"on_each_member's_sign": {"agree": 2, "disagree": 0}, "on_each_pair's_order": {"agree": 1, "disagree": 0}, "mean_difference": 0.295, "mean_absolute_difference_as_percent_of_the_mean_size": 10.0, "mean_absolute_difference_in_changes_between_members_as_percent_of_their_mean_size": 1.5}, "rev-vdW-DF2 against r²SCAN+rVV10": {"on_each_member's_sign": {"agree": 2, "disagree": 0}, "on_each_pair's_order": {"agree": 1, "disagree": 0}, "mean_difference": 0.23, "mean_absolute_difference_as_percent_of_the_mean_size": 7.8, "mean_absolute_difference_in_changes_between_members_as_percent_of_their_mean_size": 3.7}, "RPBE against r²SCAN+rVV10": {"on_each_member's_sign": {"agree": 2, "disagree": 0}, "on_each_pair's_order": {"agree": 1, "disagree": 0}, "mean_difference": 0.75, "mean_absolute_difference_as_percent_of_the_mean_size": 25.4, "mean_absolute_difference_in_changes_between_members_as_percent_of_their_mean_size": 8.1}}}]}